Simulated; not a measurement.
{"formula": "Ba2Pd4CuSb3", "space_group": "P-4m2", "property": "orbital make-up of the electronic states", "method": {"name": "r²SCAN, with Löwdin's projections of the states", "program": "our DFT code", "known_error": "In our tests on 61 crystals, our DFT code and VASP agreed within 0.05 eV on a centre and 1 point on a share nine times in ten, but another choice of orbitals often changes a share by 10 to 60% of itself, and typically moves a centre by 0.1 eV, or by 0.3 for an early metal's d and 0.7 for a metal's p."}, "notes": ["Our DFT code projects the states on free atoms' orbitals, made orthogonal by Löwdin's method, and our own script averages over energy, so counts and shares are approximate.", "A shell's centre is the mean energy of the middle 80% of its filled states, over all its element's atoms, and its marks are the means around their 10% and 90% points. Its count includes its share of the bonds, so a formally empty shell has one too.", "Energies are from the Fermi level, and states are counted down to −12 eV, or −17 for Ba 5p, Sb 5s and Sb 5p. A shell may have gaps between its marks, so its centre is a mean and needn't be a level. Weight in a distant band can pull a mark far out, and the centre too.", "Densities of states are of both spins, and are converged to about 5%, except beside narrow peaks and in dips. Those at the Fermi level are averaged over about 0.1 eV, so beside a steep edge they take in its tail.", "The rest of the states lies in shells that aren't named, such as most elements' outer s, or in no orbital, as between the atoms. Most metals' empty p shells aren't projected on, so their neighbours' counts and shares take in part of that weight.", "The empty d shell of Ba is projected on for the shares, and not for the counts.", "The d shell of Ba is wide enough to take in part of the neighbours' states, so its weight at the Fermi level can be too high.", "These states are calculated without spin–orbit coupling, which would split Ba 5p and Sb 5p."], "values": {"filled_shells": {"Ba 5p": {"electrons_per_atom": 6.0, "centre_eV": -13.32, "lower_mark_eV": -13.5, "upper_mark_eV": -12.4}, "Pd 4d": {"electrons_per_atom": 9.4, "centre_eV": -3.03, "lower_mark_eV": -4.3, "upper_mark_eV": -1.4}, "Cu 3d": {"electrons_per_atom": 9.8, "centre_eV": -2.1, "lower_mark_eV": -3.2, "upper_mark_eV": -1.3}, "Sb 5s": {"electrons_per_atom": 1.7, "centre_eV": -9.59, "lower_mark_eV": -10.4, "upper_mark_eV": -4.8}, "Sb 5p": {"electrons_per_atom": 3.8, "centre_eV": -2.98, "lower_mark_eV": -4.9, "upper_mark_eV": -0.5}}, "states_at_the_fermi_level_per_eV_per_atom": 0.48, "mean_states_per_eV_per_atom_in_ranges_from_the_fermi_level": {"−1.5 to 0 eV": 0.72, "−0.3 to 0 eV": 0.49, "0 to 0.3 eV": 0.47, "0 to 1.5 eV": 0.34}, "shares_at_the_fermi_level_percent": {"Sb 5p": 38, "Pd 4d": 28, "Ba 5d": 19, "Cu 3d": 3, "Sb 5s": 2, "the rest": 10}, "states_at_the_fermi_level_per_eV_per_atom_of_its_element": {"Ba 5d": 0.45, "Pd 4d": 0.34, "Cu 3d": 0.12, "Sb 5s": 0.034, "Sb 5p": 0.62}}, "structure": {"cell": {"a": 4.69, "c": 10.613}, "sites": [["Ba", "2g", 0, 0.5, 0.255], ["Pd", "1a", 0, 0, 0], ["Pd", "1b", 0.5, 0.5, 0], ["Pd", "2g", 0, 0.5, 0.6157], ["Cu", "1c", 0.5, 0.5, 0.5], ["Sb", "1d", 0, 0, 0.5], ["Sb", "2g", 0, 0.5, 0.8724]], "relaxed_in": "r²SCAN", "starting_structure": "a calculated one from the Alexandria database"}, "ground_state": {"method": "r²SCAN", "program": "our DFT code", "energy_above_hull_meV_per_atom": 26, "magnetic_order": "none"}, "notes_on_the_results": {"notes": ["Within 1.5 eV of the Fermi level the density of states, per eV and atom and averaged over about 0.1 eV, is highest (1.28) at the lower end of that range. Within 1.5 eV of the Fermi level it is lowest (0.23) at +1.30 eV."]}, "run_times": {"this_property": ["Our DFT code, r²SCAN single point with density of states, 2 runs (10 atoms, 256 k-points, 1,372-point k-mesh for the density of states): 45 to 49 s each on 16 vCPUs (AMD EPYC).", "Of these, the runs added for the analysis of the shells (methods run: r²SCAN) used 13 vCPU-minutes.", "Of these, the runs added for the analysis of the Fermi level (methods run: r²SCAN) used 12 vCPU-minutes.", "A calculation may also rest on runs that weren't added for it."]}}